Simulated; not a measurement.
{"formula": "ZnNiAs2O7", "space_group": "P2_1/c", "property": "orbital make-up of the electronic states", "method": {"name": "r²SCAN+U (U = 2.4 eV on Ni), with Löwdin's projections of the states", "program": "our DFT code", "known_error": "In our tests on eleven compounds of Cr to Ni, VASP's U, which acts on other orbitals than our DFT code's, gave the d states 1 to 9 points more of the valence edge, in one made the lowest empty state another band's, and moved the d states' centre up by up to 0.4 eV and the anion's p down by up to 0.6 in the five where those were compared, while another choice of orbitals often changes a share by 10 to 60% of itself."}, "notes": ["Our DFT code projects the states on free atoms' orbitals, made orthogonal by Löwdin's method, and our own script averages over energy, so counts and shares are approximate.", "A shell's centre is the mean energy of the middle 80% of its filled states, over all its element's atoms, and its marks are the means around their 10% and 90% points. Its count includes its share of the bonds, so a formally empty shell has one too.", "What a shell has below the lowest energy that is counted, as in the 2s bands of N, O and F, is left out, so its count can be short.", "In our tests against measurement (in arXiv:1505.05245 and arXiv:2007.11150), r²SCAN put the d states of Zn and Cd 1.6 to 3.2 eV too high.", "Energies are from the valence-band top, and states are counted down to −12 eV, or −17 for Zn 3d and As 4s. A shell may have gaps between its marks, so its centre is a mean and needn't be a level. Weight in a distant band can pull a mark far out, and the centre too.", "The U lowers the filled states of the shell that it acts on and raises the empty ones, so these figures depend on its size.", "The shares of the highest filled and the lowest empty state are means over any states that are degenerate with them. Those within 0.3 eV can differ, since a flatter band nearby can outweigh that state.", "The remaining notes are on the crystal's structure and ground state.", "In our tests on oxides of divalent Mn or Ni, the gap in r²SCAN with a U was mostly too narrow, by up to 1.8 eV.", "r²SCAN+U can choose the wrong magnetic order, or give one to a crystal that really has none."], "caution": "Some of these results are doubtful; see the notes after them.", "structure": {"cell": {"a": 7.173, "b": 8.508, "c": 9.54, "beta": 113.97}, "sites": [["Zn", "4e", 0.2337, 0.0666, 0.1135], ["Ni", "4e", 0.3089, 0.0647, 0.6773], ["As", "4e", 0.0509, 0.7367, 0.735], ["As", "4e", 0.4753, 0.7253, 0.0368], ["O", "4e", 0.022, 0.595, 0.6054], ["O", "4e", 0.1123, 0.5907, 0.1881], ["O", "4e", 0.1505, 0.2451, 0.7172], ["O", "4e", 0.2372, 0.6652, 0.9062], ["O", "4e", 0.3687, 0.2397, 0.5551], ["O", "4e", 0.4547, 0.6014, 0.6143], ["O", "4e", 0.4781, 0.0742, 0.3409]], "relaxed_in": "r²SCAN+U (U = 2.4 eV on Ni)", "starting_structure": "a calculated one from the Materials Project"}, "values": {"filled_shells": {"Zn 3d": {"electrons_per_atom": 9.9, "centre_eV": -4.04, "lower_mark_eV": -5.3, "upper_mark_eV": -2.1}, "Ni 3d": {"electrons_per_atom": 8.2, "centre_eV": -2.39, "lower_mark_eV": -5.0, "upper_mark_eV": -0.6}, "As 4s": {"electrons_per_atom": 0.5, "centre_eV": -9.19, "lower_mark_eV": -10.4, "upper_mark_eV": -5.5}, "As 4p": {"electrons_per_atom": 1.2, "centre_eV": -5.24, "lower_mark_eV": -7.5, "upper_mark_eV": -2.3}, "O 2p": {"electrons_per_atom": 5.1, "centre_eV": -2.94, "lower_mark_eV": -6.7, "upper_mark_eV": -0.7}}, "shares_within_0.3_eV_of_the_valence_band_top_percent": {"O 2p": 70, "Ni 3d": 23, "Zn 3d": 3, "As 4p": 1, "the rest": 2}, "shares_within_0.3_eV_of_the_conduction_band_bottom_percent": {"As 4s": 25, "O 2p": 14, "Ni 3d": 2, "As 4p": 1, "the rest": 59}, "shares_of_the_highest_filled_state_percent": {"O 2p": 70, "Ni 3d": 22, "Zn 3d": 5, "the rest": 2}, "shares_of_the_lowest_empty_state_percent": {"As 4s": 25, "O 2p": 11, "Ni 3d": 1, "the rest": 63}}, "ground_state": {"method": "r²SCAN+U", "program": "our DFT code", "energy_above_hull_meV_per_atom": 21, "magnetic_order": "antiferromagnetic"}, "notes_on_the_results": {"notes": ["The rest of the states lies in shells that aren't named, such as most elements' outer s, or in no orbital, as between the atoms. At the conduction-band bottom it is so large that the named shells are a poor description. Most metals' empty p shells aren't projected on, so their neighbours' counts and shares take in part of that weight."]}, "run_times": {"this_property": ["Our DFT code, r²SCAN+U single point with density of states (44 atoms, 36 k-points, 441-point k-mesh for the density of states, spin-polarised): 10 min on 16 vCPUs (AMD EPYC)."]}}